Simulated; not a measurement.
{"formula": "ZnIn2Ga6", "space_group": "P2/m", "property": "Bader charges", "method": {"name": "r²SCAN, with Bader's analysis of the density", "program": "our DFT code", "known_error": "In our tests on over 100 crystals, our DFT code's and VASP's mean charges of an element differed by 0.01 e in the median, and by about 0.3 e at most, in perchlorates, where our DFT code's match a calculation with all the electrons."}, "notes": ["Sites are numbered by element in the order of the structure's list, and are given only where an element's atoms differ by 0.05 e or more.", "A Bader charge is not an oxidation state: in a salt it's usually smaller, and in an alloy it also counts how the atoms share the space.", "Our own script averages the atoms' charges, and gives any maximum of the density on a bond between two like atoms of a non-metal or metalloid to those atoms.", "Electrons between the atoms, as in an electride, count as an atom's unless the density has a maximum there."], "values": {"mean_charges_e": {"Zn": 0.04, "In": 0.17, "Ga": -0.06}, "charges_of_unlike_sites_e": {"Ga1": -0.04, "Ga2": -0.1, "Ga3": -0.04}, "mean_basin_volumes_Å3": {"Zn": 15.2, "In": 23.2, "Ga": 19.2}}, "structure": {"cell": {"a": 7.892, "b": 2.906, "c": 8.551, "beta": 115.68}, "sites": [["Zn", "1a", 0, 0, 0], ["In", "2n", 0.4046, 0.5, 0.6506], ["Ga", "2m", 0.0746, 0, 0.675], ["Ga", "2n", 0.2045, 0.5, 0.2786], ["Ga", "2n", 0.3113, 0.5, 0.981]], "relaxed_in": "r²SCAN", "starting_structure": "a calculated one from the Alexandria database"}, "ground_state": {"method": "r²SCAN", "program": "our DFT code", "energy_above_hull_meV_per_atom": 92, "magnetic_order": "none"}, "notes_on_the_results": {"notes": ["The remaining notes are on the crystal's structure and ground state.", "The crystal's relaxation began in space group P-1 with 9 atoms in the primitive cell, and ended within 0.03 Å of the higher symmetry of space group P2/m."]}, "run_times": {"this_property": ["Our DFT code, r²SCAN single point with Bader charges (9 atoms, 504 k-points): 15 s on 16 vCPUs (AMD EPYC)."]}}